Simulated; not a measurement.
{"formula": "BaMgGa2Sn2", "space_group": "P-3m1", "property": "optical response and colour of a metal", "method": {"name": "r²SCAN", "program": "dft", "known_error": "In our tests on 21 metals, its reflectance near 633 nm missed the measured one by 4 percentage points in the median, but by 19 to 28 in copper, TiN and AuAl₂, and in an earlier test by 38 in VN."}, "notes": ["The spectrum is that of independent particles, without local fields or spin–orbit coupling. The free electrons' damping isn't calculated, but taken as 0.1 eV. The transitions between bands are smeared by 0.1 eV, and their lifetimes, which would smooth peaks and dips, are left out.", "A reflectance is a flat surface's at normal incidence, and the colour is that of its mirror reflection in daylight. They and ε are means over polarisations. The film is free-standing and has that mean ε, and the sunlight is AM1.5G. The sphere is far smaller than the wavelength, and a value for a range is a mean over photon energy.", "The lowest plasmon is taken as the first energy at which ε₁ rises through zero with an ε₂ under 2, or under 5 if that zero is sharp. The strongest peak of energy loss can lie far higher. Over 8 eV ε₁ often grazes zero, so the plasmon can be many eV wide, and another zero could have counted. Its energy hasn't been tested against measurement.", "The remaining notes are on the crystal's structure and ground state.", "r²SCAN puts grey tin, the reference for Sn, about 0.1 eV per atom too far below white tin, the metal (against the real difference in Mehl et al., arXiv:2010.07168). So a metal's formation energy can be about 0.1 eV too high for each Sn atom, as our fit to measured intermetallics also finds, with a wide scatter. That changes its energy above the hull only where elemental Sn is a competing phase."], "structure": {"cell": {"a": 4.893, "c": 7.739}, "sites": [["Ba", "1a", 0, 0, 0], ["Mg", "1b", 0, 0, 0.5], ["Ga", "2d", "1/3", "2/3", 0.3547], ["Sn", "2d", "1/3", "2/3", 0.7175]], "relaxed_in": "r²SCAN", "starting_structure": "a calculated one from the Alexandria database"}, "values": {"unscreened_plasma_energy_of_free_electrons_eV": 4.3, "least_unscreened_plasma_energy_over_polarisations_eV": 1.91, "polarisation_of_plasmon_and_onset": "across c", "lowest_plasmon_eV": 11.65, "interband_onset_eV": null, "reflectance_percent": {"450 nm": 67, "550 nm": 67, "633 nm": 63, "650 nm": 62}, "permittivity_at_633_nm": {"ε1": -1.5, "ε2": 30}, "interband_ε2": {"0.5 eV": 59, "0.75 eV": 45, "1 eV": 36, "1.25 eV": 32, "1.5 eV": 33, "2 eV": 31, "3 eV": 12, "5 eV": 5.7}, "plasmonic_quality_−ε1/ε2_at_633_nm": 0.05, "colour_CIELAB": {"L*": 85, "a*": -3, "b*": 0, "C*": 3}, "sunlight_absorbed_by_an_opaque_piece_percent": 36, "daylight_through_a_10_nm_film_percent": 14, "width_of_hyperbolic_range_eV": 0.0, "absorption_of_a_small_sphere_in_water_um2_per_um3": {"400 to 700 nm": 11, "700 to 1350 nm": 3.3}, "mean_interband_ε2_from_800_to_2500_nm": 39}, "ground_state": {"method": "r²SCAN", "program": "dft", "energy_above_hull_meV_per_atom": 71, "magnetic_order": "none"}, "notes_on_the_results": {"notes": ["The free electrons' plasma energy is 4.30 eV (5.1 across c and 1.9 along c). The plasmon is given for light polarised across c, where the crystal conducts best. With the transitions between bands, the lowest plasmon lies at 11.65 eV, where that polarisation's ε₁ rises through zero and ε₂, with the free electrons' part, is 0.21.", "Up to 8 eV, the mean ε₂ of the transitions between bands has a local peak of 58 at 0.5 eV. For light polarised across c, the ε₂ of the transitions between bands is already over 1 at 0.3 eV, the lowest energy that is looked at, so no onset is given. A clear window, in which it stays under 1 just above the plasmon, is looked for only where the plasmon lies under 5 eV.", "At 633 nm, by axis, ε is −10 + 33i across c and 16 + 26i along c. Depending on the polarisation, it reflects 67% across c and 53% along c, a contrast of 14 points.", "The absorption of a small sphere of it in water has no strong, clear peak between 0.5 and 5 eV, but rises to 77 μm² per μm³ by 5 eV. The sphere's plasmon needs ε₁ near −3.5 and a small ε₂.", "From 0.35 eV to 2.31 eV, ε₁ is negative for one polarisation and positive for another, and that is the widest of several such stretches. But to count as hyperbolic it has to be larger in size than ε₂ in both, and no such range is 0.05 eV wide. Within that stretch it comes nearest at 0.42 eV, where ε is −58 + 113i across c and 7.7 + 15i along c."]}, "run_times": {"this_property": ["r²SCAN single point with independent-particle optics (6 atoms, 450 k-points, 88 bands, k·p interpolation between the k-points): 57 s on 4 vCPUs (AMD EPYC)."]}}